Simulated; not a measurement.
{"material": "ZrO2 with Al on 6.25% of the cation sites, Si on 3.12% of the cation sites and compensating vacancies on 1.56% of the O sites, stress-free", "series": ["Fluorite oxides with 2 Al on cation sites, 1 Si on cation sites and 1 anion vacancy, in a cell of 32 formula units, stress-free: the host changes", "ZrO2 with 2 X on cation sites, 1 Si on cation sites and 1 anion vacancy, in a cell of 32 formula units, stress-free: the element X changes", "ZrO2 with 2 Al on cation sites, 1 X on cation sites and 1 anion vacancy, in a cell of 32 formula units, stress-free: the element X changes", "ZrO2 with 2n Al on cation sites, n Si on cation sites and n anion vacancies, in a cell of 32 formula units, stress-free: the number n changes"], "method": "Plane-wave PAW DFT in our DFT code, with static nuclei, in a neutral periodic cell of 32 formula units, Zr29Al2SiO63. Structures were searched with the learned potential PET-MAD, which also proposed the steps, and relaxed on r²SCAN+rVV10's forces at the k-point (¼, ¼, ¼). Values in r²SCAN, PBEsol and LDA are each relaxed again in that functional, on its own lattice, and HSE06's are single points on the r²SCAN+rVV10 structures. Energies, gaps and charges are taken on four k-points that include Γ, after a search for lower electronic states, which also tries spin in the main method, and in the others if the gap is narrow. A gap is between the last filled and the first empty level there, a defect's included. The smooth cutoff is centred at 570 eV, or 510 eV in HSE06. The cell's edges are free and its angles held, but for the monoclinic phase's own. The polar phase's long axis is a, its polar and spacer layers alternate along b, and its polar axis is c. Space groups are those of the pure oxides. Each phase was tested for a plateau by relaxing its atoms further, towards 0.001 eV/Å, and then its cell if they moved, and any fall of over 0.5 meV per formula unit was kept. The cations are in one fixed quasi-random arrangement. Coordinations are Hoppe's effective ones, with their weighted bond lengths. PET-MAD tried each compensating vacancy or guest anion on each site in turn, separately in each stress-free phase. The search for the tetragonal phase leans against forms in which Hf and Zr lose their eighth bond, and of two searches for a sevenfold phase, one that keeps it whole is preferred to one that half collapses. Two cells' levels are lined up by the mean electrostatic potential at their O atoms. There is no vibrational, surface or interface energy.", "known_errors": ["The checks against measurements give mean differences, for r²SCAN+rVV10 unless another method is named. Our marks were set beforehand. A value's is in brackets, and changes between compositions or stresses have to be within 50% of their size, with 80% going the right way.", "The polar phase's lattice constants, against measured ones of HfO2 with Ce, Y or Zr and of ZrO2: 0.6% off on 16 values (mark 1%). This met our marks.", "The HSE06 gap, against a film of Hf0.5Zr0.5O2: 6% too high on 1 value (mark 10%). This met our marks.", "The tetragonal phase's energy over the monoclinic's at 0 K, against the heats of that change in hot HfO2 and ZrO2: 28% too high on 2 values (mark 30%); the change is 98% off. This missed our marks.", "Whether the dopants with which one lab found a high remanent polarisation (Y, La, Sr, Ba, Nd, Sm and Er) favour polar over monoclinic HfO2, at 6.25%, more than those with a low one (Al, Ga, In, Mg, Co and Ni): 42 of 42 pairs go the right way. This met our marks. The order within either group wasn't tested.", "Which way HfO2's phases move with more Y, Sr, Ba, Mg or Ce, against experiment: 5 of 6 go the right way. This met our marks. The wrong one is Mg's.", "Other dopants weren't checked, nor the effects of vacancies or strain.", "VASP's r²SCAN+rVV10 differs by 6% on 23 energies (of 36 meV per formula unit on average).", "In undoped crystals, on 33 energies (of 47 meV per formula unit on average), the differences from the RPA are 6% for r²SCAN+rVV10, 33% for r²SCAN, 13% for PBEsol, 35% for LDA and 50% for HSE06.", "A doped cell's stress-free phases are searched twice, the second time harder. So a lower form may remain.", "Another quasi-random arrangement of the dopants changed 84 energies between phases by 24% on average, and 28 meV per formula unit at most."], "doubts": ["Some of these results are doubtful; see the notes after them."], "energy_over_the_polar_phase_meV_per_formula_unit": {"monoclinic (P2₁/c)": {"r²SCAN+rVV10": -19.8, "r²SCAN": -37.3, "PBEsol": -32.5, "LDA": -14.5, "HSE06": -50.6, "methods_agree_on_the_sign": "yes"}, "antipolar orthorhombic (Pbca)": {"r²SCAN+rVV10": 15.9, "r²SCAN": 20.0, "PBEsol": 18.9, "LDA": 18.9, "HSE06": 23.6, "methods_agree_on_the_sign": "yes"}, "tetragonal (P4₂/nmc)": {"r²SCAN+rVV10": -35.5, "r²SCAN": -33.8, "PBEsol": -27.5, "LDA": -38.8, "HSE06": -32.7, "methods_agree_on_the_sign": "yes"}}, "lowest_of_these": {"r²SCAN+rVV10": "tetragonal", "r²SCAN": "monoclinic", "PBEsol": "monoclinic", "LDA": "tetragonal", "HSE06": "monoclinic"}, "r²SCAN+rVV10_over_the_polar_phase_in_two_other_quasi_random_arrangements_searched_once_meV_per_formula_unit": [{"monoclinic": -45.6, "antipolar": -21.9, "tetragonal": -49.7}, {"monoclinic": -8.3, "antipolar": 29.2, "tetragonal": -38.6}], "changes": {"from": "ZrO2, stress-free", "the monoclinic (P2₁/c) phase's energy over the polar phase's, in meV per formula unit": {"r²SCAN+rVV10": 14.4, "r²SCAN": 13.1, "PBEsol": 20.2, "LDA": 25.0, "HSE06": 12.1, "methods_agree_on_the_sign": "yes"}, "the antipolar orthorhombic (Pbca) phase's energy over the polar phase's, in meV per formula unit": {"r²SCAN+rVV10": 29.7, "r²SCAN": 30.0, "PBEsol": 30.1, "LDA": 32.1, "HSE06": 31.0, "methods_agree_on_the_sign": "yes"}, "the tetragonal (P4₂/nmc) phase's energy over the polar phase's, in meV per formula unit": {"r²SCAN+rVV10": -62.3, "r²SCAN": -64.2, "PBEsol": -53.5, "LDA": -48.9, "HSE06": -64.4, "methods_agree_on_the_sign": "yes"}, "the polar phase's gap, in eV": {"r²SCAN+rVV10": -0.35, "r²SCAN": -0.32, "PBEsol": -0.26, "LDA": -0.29, "HSE06": -0.34, "methods_agree_on_the_sign": "yes"}, "the polar phase's last filled and first empty levels, in eV": {"HSE06": [0.01, -0.33]}}, "phases": {"polar orthorhombic (Pca2₁)": {"search": "PET-MAD relaxed 163 starts, of which 74 kept this phase, and r²SCAN+rVV10 refined 9.", "r²SCAN+rVV10": {"a_b_c_A": [5.26, 5.015, 5.058], "volume_per_cation_site_A3": 33.36, "by_element": {"Al": {"coordination": 4.9, "bond_A": 1.888, "bader_charge_e": 2.59}, "Zr": {"coordination": 6.4, "bond_A": 2.132, "bader_charge_e": 2.69}, "Si": {"coordination": 5.7, "bond_A": 1.805, "bader_charge_e": 3.32}, "O": {"coordination": 3.1, "bond_A": 2.093, "bader_charge_e": -1.37}}, "mean_anion_shifts_from_fluorite_A": {"tetragonal_along_a": 0.366, "polar_along_c": 0.182, "antipolar_along_c": 0.218}, "rms_shift_from_the_pure_phase_A": 0.26}, "r²SCAN": {"a_b_c_A": [5.282, 5.024, 5.07]}, "PBEsol": {"a_b_c_A": [5.243, 5.007, 5.048]}, "LDA": {"a_b_c_A": [5.188, 4.973, 5.011]}, "gap_eV": {"r²SCAN+rVV10": 4.05, "r²SCAN": 4.08, "PBEsol": 3.61, "LDA": 3.61, "HSE06": 5.18}, "lowest_sites_found": [{"what": "anion vacancy", "bonded_sites": ["Al", "Zr", "Zr"], "nearest_dopant_A": 2.1}]}, "monoclinic (P2₁/c)": {"search": "PET-MAD relaxed 91 starts, of which 91 kept this phase, and r²SCAN+rVV10 refined 14.", "r²SCAN+rVV10": {"a_b_c_A": [5.351, 5.126, 5.121], "angles_deg": [90.0, 90.0, 98.8], "volume_per_cation_site_A3": 34.7, "by_element": {"Al": {"coordination": 5.2, "bond_A": 1.929, "bader_charge_e": 2.6}, "Zr": {"coordination": 6.3, "bond_A": 2.124, "bader_charge_e": 2.68}, "Si": {"coordination": 4.0, "bond_A": 1.658, "bader_charge_e": 3.31}, "O": {"coordination": 3.1, "bond_A": 2.082, "bader_charge_e": -1.37}}}, "r²SCAN": {"a_b_c_A": [5.368, 5.143, 5.135], "angles_deg": [90.0, 90.0, 99.0]}, "PBEsol": {"a_b_c_A": [5.332, 5.119, 5.128], "angles_deg": [90.0, 90.0, 99.3]}, "LDA": {"a_b_c_A": [5.283, 5.076, 5.091], "angles_deg": [90.0, 90.0, 99.2]}, "gap_eV": {"r²SCAN+rVV10": 4.21, "r²SCAN": 4.3, "PBEsol": 3.71, "LDA": 3.61, "HSE06": 5.31}, "last_filled_and_first_empty_levels'_shifts_from_the_polar_phase_eV": {"HSE06": [0.03, 0.16]}, "lowest_sites_found": [{"what": "anion vacancy", "bonded_sites": ["Si", "Zr", "Zr"], "nearest_dopant_A": 2.1}]}, "antipolar orthorhombic (Pbca)": {"search": "PET-MAD relaxed 99 starts, of which 99 kept this phase, and r²SCAN+rVV10 refined 11.", "r²SCAN+rVV10": {"a_b_c_A": [5.199, 5.028, 5.067], "volume_per_cation_site_A3": 33.12, "by_element": {"Al": {"coordination": 5.7, "bond_A": 1.965, "bader_charge_e": 2.6}, "Zr": {"coordination": 6.7, "bond_A": 2.14, "bader_charge_e": 2.69}, "Si": {"coordination": 4.0, "bond_A": 1.66, "bader_charge_e": 3.3}, "O": {"coordination": 3.2, "bond_A": 2.096, "bader_charge_e": -1.37}}}, "r²SCAN": {"a_b_c_A": [5.209, 5.042, 5.081]}, "PBEsol": {"a_b_c_A": [5.188, 5.019, 5.057]}, "LDA": {"a_b_c_A": [5.15, 4.982, 5.017]}, "gap_eV": {"r²SCAN+rVV10": 4.02, "r²SCAN": 4.02, "PBEsol": 3.52, "LDA": 3.54, "HSE06": 5.14}, "last_filled_and_first_empty_levels'_shifts_from_the_polar_phase_eV": {"HSE06": [0.1, 0.07]}, "lowest_sites_found": [{"what": "anion vacancy", "bonded_sites": ["Si", "Zr", "Zr", "Zr"], "nearest_dopant_A": 2.2}]}, "tetragonal (P4₂/nmc)": {"search": "PET-MAD relaxed 91 starts, of which 91 kept this phase, and r²SCAN+rVV10 refined 18.", "r²SCAN+rVV10": {"a_b_c_A": [5.175, 5.067, 5.07], "volume_per_cation_site_A3": 33.24, "by_element": {"Al": {"coordination": 4.4, "bond_A": 1.834, "bader_charge_e": 2.58}, "Zr": {"coordination": 6.5, "bond_A": 2.143, "bader_charge_e": 2.7}, "Si": {"coordination": 4.0, "bond_A": 1.662, "bader_charge_e": 3.31}, "O": {"coordination": 3.0, "bond_A": 2.084, "bader_charge_e": -1.38}}, "rms_shift_from_the_pure_phase_A": 0.29, "share_of_Hf_and_Zr_with_eight_bonds_of_those_that_vacancies_allow": 0.79}, "r²SCAN": {"a_b_c_A": [5.205, 5.08, 5.076]}, "PBEsol": {"a_b_c_A": [5.15, 5.057, 5.063]}, "LDA": {"a_b_c_A": [5.075, 5.017, 5.041]}, "gap_eV": {"r²SCAN+rVV10": 4.4, "r²SCAN": 4.39, "PBEsol": 3.88, "LDA": 3.91, "HSE06": 5.55}, "last_filled_and_first_empty_levels'_shifts_from_the_polar_phase_eV": {"HSE06": [-0.04, 0.33]}, "lowest_sites_found": [{"what": "anion vacancy", "bonded_sites": ["Al", "Si", "Zr", "Zr"], "nearest_dopant_A": 2.1}]}, "non-polar orthorhombic (Pbcn)": {"search": "PET-MAD relaxed 147 starts, of which 0 kept this phase, and r²SCAN+rVV10 refined 2.", "not_found": "In r²SCAN+rVV10 it relaxed to a structure nearer to the tetragonal phase. It ended 0.27 Å rms from the pure tetragonal phase, with 1 atom over 0.7 Å from its sites, and 11% of the way to the polar phase. That end lies at -3.1 meV per formula unit from the polar phase."}}, "r²SCAN+rVV10_structure_of_the_polar_phase": {"cell_A": [[10.52, 0.0, 0.0], [0.0, 10.029, 0.0], [0.0, 0.0, 10.117]], "fractional_positions": {"Al": "0.9968 0.9990 0.0011; 0.5331 0.4948 0.5141", "Zr": "0.0157 0.0069 0.5011; 0.9878 0.2377 0.2437; 0.9906 0.2294 0.7598; 0.0214 0.5116 0.0030; 0.0061 0.5026 0.4988; 0.9967 0.7613 0.2497; 0.9824 0.7461 0.7462; 0.2399 0.0162 0.2412; 0.2490 0.0047 0.7464; 0.2697 0.2669 0.0186; 0.2640 0.2527 0.5019; 0.2345 0.5084 0.7383; 0.2714 0.7373 0.0041; 0.2588 0.7276 0.4754; 0.4979 0.0054 0.0075; 0.5099 0.0044 0.4959; 0.4892 0.2655 0.2683; 0.4846 0.2449 0.7536; 0.5258 0.5139 0.9921; 0.4920 0.7372 0.2517; 0.4766 0.7332 0.7275; 0.7342 0.0091 0.2439; 0.7281 0.0033 0.7550; 0.7628 0.2417 0.0002; 0.7661 0.2374 0.5023; 0.7378 0.5045 0.2559; 0.7390 0.5068 0.7458; 0.7709 0.7467 0.9982; 0.7563 0.7412 0.4985", "Si": "0.2107 0.5015 0.2602", "O": "0.1434 0.1531 0.1302; 0.1129 0.1387 0.3786; 0.1428 0.1410 0.6306; 0.0950 0.0812 0.8781; 0.0774 0.4106 0.1841; 0.1849 0.4110 0.4093; 0.0720 0.3977 0.6664; 0.1792 0.4072 0.9124; 0.1701 0.6153 0.1296; 0.1000 0.6223 0.3608; 0.1338 0.6395 0.6159; 0.1179 0.6619 0.8790; 0.0889 0.8923 0.1155; 0.1594 0.8823 0.3775; 0.0808 0.8996 0.6668; 0.3944 0.1374 0.1351; 0.3591 0.1149 0.3808; 0.3885 0.1044 0.6316; 0.3452 0.1244 0.8846; 0.3145 0.3859 0.1863; 0.4351 0.3572 0.4405; 0.3188 0.3422 0.6784; 0.4336 0.3523 0.9280; 0.4165 0.6449 0.0925; 0.3284 0.6113 0.3241; 0.3920 0.5974 0.5913; 0.3648 0.6102 0.8572; 0.3379 0.8784 0.1375; 0.4156 0.8472 0.4055; 0.3194 0.8403 0.6440; 0.3854 0.8717 0.8835; 0.6405 0.1427 0.1260; 0.6115 0.1401 0.3770; 0.6362 0.1384 0.6275; 0.5982 0.1370 0.8798; 0.5742 0.4099 0.1677; 0.6763 0.4001 0.4275; 0.5704 0.4062 0.6745; 0.6882 0.4082 0.9201; 0.6555 0.6420 0.1285; 0.5936 0.6227 0.3798; 0.6339 0.6325 0.6188; 0.6163 0.6501 0.8683; 0.5738 0.9034 0.1683; 0.6690 0.8967 0.4112; 0.5701 0.8969 0.6614; 0.6644 0.9033 0.9254; 0.8971 0.0993 0.1124; 0.8633 0.1053 0.3707; 0.8908 0.1032 0.6240; 0.8462 0.1198 0.8664; 0.8242 0.3419 0.1745; 0.9291 0.3403 0.4195; 0.8258 0.3409 0.6746; 0.9426 0.3389 0.9331; 0.9072 0.6193 0.1272; 0.8548 0.6112 0.3776; 0.8846 0.6071 0.6255; 0.8694 0.6085 0.8767; 0.8295 0.8495 0.1715; 0.9250 0.8458 0.4233; 0.8171 0.8428 0.6703; 0.9242 0.8621 0.9126"}}, "notes_on_the_results": {"doubts": ["The cell that is listed as the polar phase is strongly distorted, and lies 31% of the way to the tetragonal phase. The other energies count from it.", "The cell that is listed as the monoclinic phase is strongly distorted, and lies 28% of the way to the tetragonal phase."]}, "run_times": ["one phase's search with PET-MAD, and its r²SCAN+rVV10 relaxations in our DFT code, 20 runs (95 atoms): 361 to 3,090 s each on 8 vCPUs (AMD EPYC 9755).", "tighter r²SCAN+rVV10 relaxations of the phases in our DFT code, 12 runs (95 atoms): 52 to 92 s each on 8 vCPUs (AMD EPYC 9755).", "r²SCAN+rVV10 single points in our DFT code, with a search for lower electronic states and Bader charges (95 atoms): 1,467 s on 8 vCPUs (AMD EPYC 9755).", "the phases, bands and saddle relaxed again in r²SCAN, in our DFT code, with steps from PET-MAD (95 atoms): 776 s on 8 vCPUs (AMD EPYC 9755).", "tighter r²SCAN relaxations of the phases in our DFT code (95 atoms): 201 s on 8 vCPUs (AMD EPYC 9755).", "r²SCAN single points in our DFT code, with a search for lower electronic states (95 atoms): 447 s on 8 vCPUs (AMD EPYC 9755).", "the phases, bands and saddle relaxed again in PBEsol, in our DFT code, with steps from PET-MAD (95 atoms): 518 s on 8 vCPUs (AMD EPYC 9755).", "tighter PBEsol relaxations of the phases in our DFT code (95 atoms): 145 s on 8 vCPUs (AMD EPYC 9755).", "PBEsol single points in our DFT code, with a search for lower electronic states (95 atoms): 109 s on 8 vCPUs (AMD EPYC 9755).", "the phases, bands and saddle relaxed again in LDA, in our DFT code, with steps from PET-MAD (95 atoms): 651 s on 8 vCPUs (AMD EPYC 9755).", "tighter LDA relaxations of the phases in our DFT code (95 atoms): 139 s on 8 vCPUs (AMD EPYC 9755).", "LDA single points in our DFT code, with a search for lower electronic states (95 atoms): 126 s on 8 vCPUs (AMD EPYC 9755).", "HSE06 single points in our DFT code, with a search for lower electronic states (95 atoms): 47 s on one H100.", "r²SCAN+rVV10 single points in our DFT code, with a search for lower electronic states, 2 runs (95 atoms): 245 to 269 s each on 8 vCPUs (AMD EPYC 9755)."]}